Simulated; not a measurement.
{"series": "Reduction of Ir(IV) with n × ammonia, at a net charge of +4, to Ir(III), with no proton", "what_changes": "the number of ligands, n", "about": "These values are gathered from the members' own records, and the series may have further members that aren't given here. A pair of members is compared in the methods that have both. The methods disagree on it if two put it in opposite orders, each by more than any stated margin, and it's otherwise too close to tell if one is within that margin. Signs are counted likewise. A percentage is null where the mean size is within the margin. Agreement between methods doesn't show that they're right.", "quantities": [{"quantity": "standard potential against the hydrogen electrode, in V, with 12 outer waters", "methods_and_checks": ["Single points in def2-TZVPD and SMD water, with any CCSD(T) in a local approximation (DLPNO) and near its basis limit, on B3LYP-D4's structures and vibrations of the lowest forms that a learned potential proposed, at 25 °C. Any CCSD(T) has ωB97M-V's outer waters. All methods share their arrangements, which scatter by about 6 kJ/mol a solute, so small differences between members may be chance. Against 76 potentials that were measured, or follow from measured constants, ωB97M-V's values with 12 outer waters were 0.20 V off on average (34% of their mean size), with a mean error of +0.12. The other methods' average misses were: PBE0-D3(BJ) 0.19, r²SCAN-D4 0.31, CCSD(T) 0.08 (on 12). Between like-charged cases that differ only in the ion or the ligand, the 104 changes were off by 35% of their measured mean size, and 96% of the 83 of 0.2 V or more had the right sign. Within one oxidation state, the 46 changes were off by 14% of their measured mean size, and 100% of the 35 of 0.2 V or more had the right sign. The check of ωB97M-V, whose marks were 0.3 V, 50% and 85%, was passed."], "members": [{"member": "n = 1", "note": "[Ir(NH₃)(H₂O)₅]⁴⁺ + e⁻ ⇌ [Ir(NH₃)(H₂O)₅]³⁺.", "ωB97M-V": 1.92, "PBE0-D3(BJ)": 1.66, "r²SCAN-D4": 1.26}, {"member": "n = 2", "note": "[Ir(NH₃)₂(H₂O)₄]⁴⁺ + e⁻ ⇌ [Ir(NH₃)₂(H₂O)₄]³⁺. Its record lists a doubt.", "ωB97M-V": 2.14, "PBE0-D3(BJ)": 1.89, "r²SCAN-D4": 1.54}, {"member": "n = 3", "note": "[Ir(NH₃)₃(H₂O)₃]⁴⁺ + e⁻ ⇌ [Ir(NH₃)₃(H₂O)₃]³⁺. Its record lists a doubt.", "ωB97M-V": 2.41, "PBE0-D3(BJ)": 2.14, "r²SCAN-D4": 1.77}, {"member": "n = 4", "note": "[Ir(NH₃)₄(H₂O)₂]⁴⁺ + e⁻ ⇌ [Ir(NH₃)₄(H₂O)₂]³⁺. Its record lists a doubt.", "ωB97M-V": 2.22, "PBE0-D3(BJ)": 1.98, "r²SCAN-D4": 1.68}, {"member": "n = 5", "note": "[Ir(NH₃)₅(H₂O)]⁴⁺ + e⁻ ⇌ [Ir(NH₃)₅(H₂O)]³⁺.", "ωB97M-V": 2.34, "PBE0-D3(BJ)": 2.15, "r²SCAN-D4": 1.91}, {"member": "n = 6", "note": "[Ir(NH₃)₆]⁴⁺ + e⁻ ⇌ [Ir(NH₃)₆]³⁺.", "ωB97M-V": 2.61, "PBE0-D3(BJ)": 2.47, "r²SCAN-D4": 2.26}], "agreement": {"margin": 0.05, "all methods": {"on_each_member's_sign": {"agree": 6, "disagree": 0}, "on_each_pair's_order": {"agree": 14, "disagree": 1}}, "PBE0-D3(BJ) against ωB97M-V": {"on_each_member's_sign": {"agree": 6, "disagree": 0}, "on_each_pair's_order": {"agree": 14, "disagree": 0, "too_close_to_tell": 1}, "mean_difference": -0.225, "mean_absolute_difference_as_percent_of_the_mean_size": 9.9, "mean_absolute_difference_in_changes_between_members_as_percent_of_their_mean_size": 19.9}, "r²SCAN-D4 against ωB97M-V": {"on_each_member's_sign": {"agree": 6, "disagree": 0}, "on_each_pair's_order": {"agree": 14, "disagree": 1}, "mean_difference": -0.537, "mean_absolute_difference_as_percent_of_the_mean_size": 23.6, "mean_absolute_difference_in_changes_between_members_as_percent_of_their_mean_size": 51.1}}}, {"quantity": "standard potential against the hydrogen electrode, in V, with no outer waters", "methods_and_checks": ["Single points in def2-TZVPD and SMD water, with any CCSD(T) in a local approximation (DLPNO) and near its basis limit, on B3LYP-D4's structures and vibrations of the lowest forms that a learned potential proposed, at 25 °C. Each species' form was chosen by ωB97M-V, allowing for outer waters, and so needn't be its lowest without them, or in another method. Against 76 potentials that were measured, or follow from measured constants, ωB97M-V's values with no outer waters were 0.47 V off on average (83% of their mean size), with a mean error of +0.43. The other methods' average misses were: PBE0-D3(BJ) 0.36, r²SCAN-D4 0.27, LC-ωPBE-D3(BJ) 0.44, CCSD(T) 0.29 (on 12). Between like-charged cases that differ only in the ion or the ligand, the 104 changes were off by 29% of their measured mean size, and 99% of the 83 of 0.2 V or more had the right sign. Within one oxidation state, the 46 changes were off by 18% of their measured mean size, and 100% of the 35 of 0.2 V or more had the right sign. The check of ωB97M-V, whose marks were 0.3 V, 50% and 85%, was missed."], "members": [{"member": "n = 1", "note": "[Ir(NH₃)(H₂O)₅]⁴⁺ + e⁻ ⇌ [Ir(NH₃)(H₂O)₅]³⁺.", "ωB97M-V": 3.31, "PBE0-D3(BJ)": 2.94, "r²SCAN-D4": 2.65, "LC-ωPBE-D3(BJ)": 2.99}, {"member": "n = 2", "note": "[Ir(NH₃)₂(H₂O)₄]⁴⁺ + e⁻ ⇌ [Ir(NH₃)₂(H₂O)₄]³⁺. Its record lists a doubt.", "ωB97M-V": 3.29, "PBE0-D3(BJ)": 2.93, "r²SCAN-D4": 2.66, "LC-ωPBE-D3(BJ)": 2.98}, {"member": "n = 3", "note": "[Ir(NH₃)₃(H₂O)₃]⁴⁺ + e⁻ ⇌ [Ir(NH₃)₃(H₂O)₃]³⁺. Its record lists a doubt.", "ωB97M-V": 3.26, "PBE0-D3(BJ)": 2.93, "r²SCAN-D4": 2.66, "LC-ωPBE-D3(BJ)": 2.96}, {"member": "n = 4", "note": "[Ir(NH₃)₄(H₂O)₂]⁴⁺ + e⁻ ⇌ [Ir(NH₃)₄(H₂O)₂]³⁺. Its record lists a doubt.", "ωB97M-V": 3.12, "PBE0-D3(BJ)": 2.79, "r²SCAN-D4": 2.53, "LC-ωPBE-D3(BJ)": 2.82}, {"member": "n = 5", "note": "[Ir(NH₃)₅(H₂O)]⁴⁺ + e⁻ ⇌ [Ir(NH₃)₅(H₂O)]³⁺.", "ωB97M-V": 3.11, "PBE0-D3(BJ)": 2.79, "r²SCAN-D4": 2.56, "LC-ωPBE-D3(BJ)": 2.81}, {"member": "n = 6", "note": "[Ir(NH₃)₆]⁴⁺ + e⁻ ⇌ [Ir(NH₃)₆]³⁺.", "ωB97M-V": 3.15, "PBE0-D3(BJ)": 2.86, "r²SCAN-D4": 2.66, "LC-ωPBE-D3(BJ)": 2.86}], "agreement": {"margin": 0.05, "all methods": {"on_each_member's_sign": {"agree": 6, "disagree": 0}, "on_each_pair's_order": {"agree": 6, "disagree": 0, "too_close_to_tell": 9}}, "PBE0-D3(BJ) against ωB97M-V": {"on_each_member's_sign": {"agree": 6, "disagree": 0}, "on_each_pair's_order": {"agree": 9, "disagree": 0, "too_close_to_tell": 6}, "mean_difference": -0.333, "mean_absolute_difference_as_percent_of_the_mean_size": 10.4, "mean_absolute_difference_in_changes_between_members_as_percent_of_their_mean_size": 32.1}, "r²SCAN-D4 against ωB97M-V": {"on_each_member's_sign": {"agree": 6, "disagree": 0}, "on_each_pair's_order": {"agree": 6, "disagree": 0, "too_close_to_tell": 9}, "mean_difference": -0.587, "mean_absolute_difference_as_percent_of_the_mean_size": 18.3, "mean_absolute_difference_in_changes_between_members_as_percent_of_their_mean_size": 67.9}, "LC-ωPBE-D3(BJ) against ωB97M-V": {"on_each_member's_sign": {"agree": 6, "disagree": 0}, "on_each_pair's_order": {"agree": 9, "disagree": 0, "too_close_to_tell": 6}, "mean_difference": -0.303, "mean_absolute_difference_as_percent_of_the_mean_size": 9.5, "mean_absolute_difference_in_changes_between_members_as_percent_of_their_mean_size": 11.1}}}]}